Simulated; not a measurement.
{"formula": "La3IrPt", "space_group": "C2/m", "property": "optical response and colour of a metal", "method": {"name": "r²SCAN", "program": "dft", "known_error": "In our tests on 21 metals, its reflectance near 633 nm missed the measured one by 4 percentage points in the median, but by 19 to 28 in copper, TiN and AuAl₂, and in an earlier test by 38 in VN."}, "notes": ["The spectrum is that of independent particles, without local fields or spin–orbit coupling. The free electrons' damping isn't calculated, but taken as 0.1 eV. The transitions between bands are smeared by 0.1 eV, and their lifetimes, which would smooth peaks and dips, are left out.", "A reflectance is a flat surface's at normal incidence, and the colour is that of its mirror reflection in daylight. They and ε are means over polarisations. The film is free-standing and has that mean ε, and the sunlight is AM1.5G. The sphere is far smaller than the wavelength, and a value for a range is a mean over photon energy. The dip is the lowest clear local minimum from 390 to 750 nm, and its place is only rough.", "r²SCAN misplaces the f levels of La, so the transitions from or to them are unreliable.", "The lowest plasmon is taken as the first energy at which ε₁ rises through zero with an ε₂ under 2, or under 5 if that zero is sharp. The strongest peak of energy loss can lie far higher. Over 8 eV ε₁ often grazes zero, so the plasmon can be many eV wide, and another zero could have counted. Its energy hasn't been tested against measurement."], "values": {"unscreened_plasma_energy_of_free_electrons_eV": 2.54, "least_unscreened_plasma_energy_over_polarisations_eV": 2.34, "polarisation_of_plasmon_and_onset": "in the direction in which the crystal conducts best", "lowest_plasmon_eV": 11.08, "interband_onset_eV": null, "reflectance_percent": {"450 nm": 40, "550 nm": 37, "633 nm": 44, "650 nm": 45}, "permittivity_at_633_nm": {"ε1": -0.22, "ε2": 11}, "dip_in_reflectance": {"wavelength_nm": 510, "reflectance_percent": 36}, "interband_ε2": {"0.5 eV": 55, "0.75 eV": 40, "1 eV": 37, "1.25 eV": 25, "1.5 eV": 19, "2 eV": 11, "3 eV": 13, "5 eV": 9.0}, "plasmonic_quality_−ε1/ε2_at_633_nm": 0.02, "colour_CIELAB": {"L*": 68, "a*": 7, "b*": -1, "C*": 7}, "sunlight_absorbed_by_an_opaque_piece_percent": 48, "daylight_through_a_10_nm_film_percent": 41, "width_of_hyperbolic_range_eV": 0.0, "absorption_of_a_small_sphere_in_water_um2_per_um3": {"400 to 700 nm": 17, "700 to 1350 nm": 7.1}, "mean_interband_ε2_from_800_to_2500_nm": 34}, "structure": {"cell": {"a": 15.131, "b": 4.34, "c": 9.866, "beta": 106.38}, "sites": [["La", "4i", 0.0307, 0, 0.3034], ["La", "4i", 0.3059, 0, 0.3656], ["La", "4i", 0.3552, 0, 0.9978], ["Ir", "4i", 0.1632, 0, 0.8146], ["Pt", "4i", 0.3383, 0, 0.6846]], "relaxed_in": "r²SCAN", "starting_structure": "a calculated one from the Alexandria database"}, "ground_state": {"method": "r²SCAN", "program": "dft", "energy_above_hull_meV_per_atom": 28, "magnetic_order": "none"}, "notes_on_the_results": {"notes": ["The free electrons' plasma energy is 2.54 eV (2.8 along a, 2.5 along b and 2.3 perpendicular to the ab plane). The plasmon is given for light polarised in the direction in which the crystal conducts best. That polarisation's ε₁ first rises through zero at 0.49 eV, but with an ε₂ of 54 that is too damped to count as a plasmon. The lowest zero that is sharp, or has little loss, is the plasmon at 11.08 eV.", "Up to 8 eV, the mean ε₂ of the transitions between bands has a local peak of 13 at 3.1 eV. For light polarised in the direction in which the crystal conducts best, the ε₂ of the transitions between bands is already over 1 at 0.3 eV, the lowest energy that is looked at, so no onset is given. A clear window, in which it stays under 1 just above the plasmon, is looked for only where the plasmon lies under 5 eV.", "At 633 nm, by axis, ε is −1.4 + 11i nearly perpendicular to the ab plane, 0.32 + 8.1i along b and 0.42 + 14i at 9° from a. Depending on the polarisation, the reflectance runs from 38 to 47%, a contrast of 9 points.", "Between 0.5 and 5 eV, a small sphere of it in water absorbs with its most prominent peak at 2.14 eV, where its cross-section for each volume is 19 μm² per μm³ and ε is −0.04 + 8.9i for the polarisation that absorbs most. By 5 eV that cross-section has risen further, to 61. The sphere's plasmon needs ε₁ near −3.5 and a small ε₂.", "From 3.00 eV to 4.40 eV, ε₁ is negative for one polarisation and positive for another, and that is the widest of several such stretches. But to count as hyperbolic it has to be larger in size than ε₂ in both, and no such range is 0.05 eV wide. Within that stretch it comes nearest at 3.96 eV, where ε is −2.7 + 9.8i at 8° from a and 3.2 + 12i along b."]}, "run_times": {"this_property": ["r²SCAN single point with independent-particle optics (10 atoms, 225 k-points, 246 bands, k·p interpolation between the k-points): 89 s on 16 vCPUs (AMD EPYC)."]}}